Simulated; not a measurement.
{"formula": "MgPd2P", "space_group": "Pnma", "property": "optical response and colour of a metal", "method": {"name": "r²SCAN", "program": "dft", "known_error": "In our tests on 21 metals, its reflectance near 633 nm missed the measured one by 4 percentage points in the median, but by 19 to 28 in copper, TiN and AuAl₂, and in an earlier test by 38 in VN."}, "notes": ["The spectrum is that of independent particles, without local fields or spin–orbit coupling. The free electrons' damping isn't calculated, but taken as 0.1 eV. The transitions between bands are smeared by 0.1 eV, and their lifetimes, which would smooth peaks and dips, are left out.", "A reflectance is a flat surface's at normal incidence, and the colour is that of its mirror reflection in daylight. They and ε are means over polarisations. The film is free-standing and has that mean ε, and the sunlight is AM1.5G. The sphere is far smaller than the wavelength, and a value for a range is a mean over photon energy.", "The lowest plasmon is taken as the first energy at which ε₁ rises through zero with an ε₂ under 2, or under 5 if that zero is sharp. The strongest peak of energy loss can lie far higher. Over 8 eV ε₁ often grazes zero, so the plasmon can be many eV wide, and another zero could have counted. Its energy hasn't been tested against measurement."], "structure": {"cell": {"a": 6.653, "b": 6.907, "c": 5.383}, "sites": [["Mg", "4c", 0.0099, 0.25, 0.1196], ["Pd", "8d", 0.1841, 0.0475, 0.6098], ["P", "4c", 0.3698, 0.25, 0.8934]], "relaxed_in": "r²SCAN", "starting_structure": "a calculated one from the Alexandria database"}, "values": {"unscreened_plasma_energy_of_free_electrons_eV": 2.55, "least_unscreened_plasma_energy_over_polarisations_eV": 1.96, "polarisation_of_plasmon_and_onset": "along b", "lowest_plasmon_eV": 17.98, "interband_onset_eV": null, "reflectance_percent": {"450 nm": 44, "550 nm": 47, "633 nm": 47, "650 nm": 48}, "permittivity_at_633_nm": {"ε1": 3.5, "ε2": 16}, "interband_ε2": {"0.5 eV": 56, "0.75 eV": 33, "1 eV": 24, "1.25 eV": 17, "1.5 eV": 17, "2 eV": 16, "3 eV": 10, "5 eV": 7.0}, "colour_CIELAB": {"L*": 74, "a*": 0, "b*": 3, "C*": 3}, "sunlight_absorbed_by_an_opaque_piece_percent": 49, "daylight_through_a_10_nm_film_percent": 29, "width_of_hyperbolic_range_eV": 0.0, "absorption_of_a_small_sphere_in_water_um2_per_um3": {"400 to 700 nm": 18, "700 to 1350 nm": 6.8}, "mean_interband_ε2_from_800_to_2500_nm": 27}, "ground_state": {"method": "r²SCAN", "program": "dft", "energy_above_hull_meV_per_atom": 4, "magnetic_order": "none"}, "notes_on_the_results": {"notes": ["The free electrons' plasma energy is 2.55 eV (2.0 along a, 2.9 along b and 2.7 along c). The plasmon is given for light polarised along b, where the crystal conducts best. That polarisation's ε₁ first rises through zero at 1.40 eV, but with an ε₂ of 17 that is too damped to count as a plasmon. The lowest zero that is sharp, or has little loss, is the plasmon at 17.98 eV.", "For light polarised along b, the ε₂ of the transitions between bands is already over 1 at 0.3 eV, the lowest energy that is looked at, so no onset is given. A clear window, in which it stays under 1 just above the plasmon, is looked for only where the plasmon lies under 5 eV.", "At 633 nm, by axis, ε is 8.3 + 20i along a, 3.3 + 15i along b and −1.1 + 12i along c. Depending on the polarisation, it reflects 49% along a, 45% along b and 47% along c, a contrast of 4 points.", "The absorption of a small sphere of it in water has no strong, clear peak between 0.5 and 5 eV, but rises to 64 μm² per μm³ by 5 eV. The sphere's plasmon needs ε₁ near −3.5 and a small ε₂.", "From 4.10 eV to 6.45 eV, ε₁ is negative for one polarisation and positive for another, and that is the widest of several such stretches. But to count as hyperbolic it has to be larger in size than ε₂ in both, and no such range is 0.05 eV wide. Within that stretch it comes nearest at 4.66 eV, where ε is 0.86 + 8.4i along a, −2.0 + 9.6i along b and 1.6 + 7.6i along c."]}, "run_times": {"this_property": ["r²SCAN single point with independent-particle optics (16 atoms, 240 k-points, 120-point k-mesh for the optics, 219 bands, k·p interpolation between the k-points): 4.4 min on 4 vCPUs (AMD EPYC)."]}}